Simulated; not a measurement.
{"formula": "AlVO4", "space_group": "C2/m", "property": "point defect", "of": {"defect": "V on Al's site"}, "method": {"name": "r²SCAN supercell at one k-point, searched from several starting structures in PBEsol, relaxed in VASP, given its energies by single points in our DFT code, corrected for its size, and set against HSE06's band edges", "program": "VASP 6.6.1 for the supercells' structures, with our DFT code for their energies, our DFT code for the band edges and the permittivity, and pydefect 0.10.1 for the correction", "known_error": "This sort of defect wasn't checked systematically, but donors' levels deeper than 0.1 eV were 0.4 eV from measured ones on average, and anion vacancies' 0.6 eV; formation energies were 0.5 eV off for Schottky and Frenkel pairs, nearly all in halides, and a like calculation of neutral oxygen vacancies was 0.8 eV off. All those tests but the oxygen vacancies' had VASP's energies for the supercells, and not our DFT code's. The cells weren't relaxed again in our DFT code, which would usually change the energies only slightly. A capture's relaxation and emission peak are more sensitive to that."}, "notes": ["Charges from +2 to −4 were calculated, in a supercell of 96 atoms whose images lie 9.6 Å apart. There, at one mean-value k-point, away from Γ, VASP relaxed 36 defect structures with PBEsol, and then, with r²SCAN, the best at each charge that the defect held. A relaxation stops, often at its first step in the second functional, once it is predicted to gain under 4 meV more in the first or 8 meV in the second, and that gain is counted. One that runs out of steps may have up to 50 meV left. The size correction (after Kumagai and Oba) uses a static permittivity of 11 to 32 by axis.", "Where V has a partly filled d or f shell, its levels are less sure, since r²SCAN misplaces such a shell.", "The remaining notes are on the crystal's structure and ground state.", "In our tests on thirteen oxides of pentavalent V, the gap in r²SCAN was from 13% narrower than the measured one to 30% wider, and more often wider."], "caution": "Some of these results are doubtful; see the notes after them.", "values": {"host_band_gap_eV": 3.87, "stable_charges": [2, 1, 0, -1], "transition_levels": [{"charges": "+2/+1", "above_valence_band_eV": 2.37, "below_conduction_band_eV": 1.5}, {"charges": "+1/0", "above_valence_band_eV": 2.58, "below_conduction_band_eV": 1.29}, {"charges": "0/-1", "above_valence_band_eV": 3.24, "below_conduction_band_eV": 0.63}], "formation_energy_with_fermi_level_at_valence_band_top_eV": {"+2": -4.89, "+1": -2.51, "0": 0.07, "-1": 3.31}, "formation_energy_with_fermi_level_in_mid_gap_eV": -1.02, "growth_for_these_energies": {"favours_the_defect": "most", "chemical_potentials_from_elements_at_0_K_eV": {"V": -4.25, "Al": -5.54}, "in_equilibrium_with": ["solid Al₂O₃ from the Materials Project", "solid V₆O₁₃ from the Materials Project"]}, "opposite_growth": {"chemical_potentials_from_elements_at_0_K_eV": {"V": -6.06, "Al": -6.62}, "in_equilibrium_with": ["O₂ gas at 1000 K and 1 bar", "solid Al₂O₃ from the Materials Project"], "adds_to_formation_energy_eV": 0.72}, "unpaired_electrons": {"+2": 0, "+1": 1, "0": 2, "-1": 3}, "capture_of_a_carrier": {"charge_before": 1, "captures": "hole", "zero_phonon_line_eV": 2.37, "relaxation_energy_eV": 0.53, "mean_phonon_energy_meV": 89, "huang_rhys_factor": null, "classical_barrier_to_nonradiative_capture_eV": null, "emission_peak_if_radiative_eV": 1.85, "emission_width_at_300_K_eV": 0.53}}, "structure": {"cell": {"a": 11.665, "b": 3.601, "c": 6.372, "beta": 107.87}, "sites": [["Al", "4i", 0.2053, 0, 0.3179], ["V", "4i", 0.1012, 0, 0.7386], ["O", "4i", 0.0515, 0, 0.3465], ["O", "4i", 0.1405, 0, 0.0088], ["O", "4i", 0.2616, 0, 0.6476], ["O", "4i", 0.3667, 0, 0.3027]], "relaxed_in": "r²SCAN", "starting_structure": "a calculated one from the Alexandria database"}, "ground_state": {"method": "r²SCAN", "program": "our DFT code", "energy_above_hull_meV_per_atom": 11, "magnetic_order": "none"}, "notes_on_the_results": {"notes": ["Aligned by the mean electrostatic potential, HSE06's valence-band top lies 0.72 eV below r²SCAN's, and its conduction-band bottom 0.48 eV above r²SCAN's, whose gap is 2.68 eV with the supercell's settings. Unless it is said below, a deep level stays put while those edges move, so its depth changes by that edge's shift.", "The formation energies and levels are from single points in our DFT code with r²SCAN, at the same k-point, on the structures that VASP relaxed: the perfect cell's and the defect's at charges of +2, +1, 0, −1 and −2. The elements' energies are our DFT code's too, as the chemical potentials are. The structures, the spins, the orbitals that decide which states count and the relaxation that follows a capture are VASP's. So are r²SCAN's own gap and band edges above, and the energy by which the perfect crystal traps a carrier, which therefore compares only roughly with the energies here. Any other structure's energy is VASP's, plus the two codes' difference at the nearest of those charges.", "At a charge of +2, it has 5 O at 1.67 to 1.94 Å, where Al had 6 O at 1.84 to 2.00 Å (of which 1 O is now 2.25 Å away). At a charge of +1, with one unpaired electron and 71% of the atoms' spin on two V, it has 5 O at 1.71 to 1.97 Å, where Al had 6 O at 1.84 to 2.00 Å (of which 1 O is now 2.23 Å away). At a charge of 0, with two unpaired electrons and 75% of the atoms' spin on three V, it has 5 O at 1.69 to 1.99 Å, where Al had 6 O at 1.84 to 2.00 Å (of which 1 O is now 2.23 Å away). At a charge of −1, with three unpaired electrons and 71% of the atoms' spin on three V, it has 5 O at 1.73 to 2.02 Å, where Al had 6 O at 1.84 to 2.00 Å (of which 1 O is now 2.23 Å away).", "At a charge of +1 the defect can capture a hole from the valence-band top, which frees 2.37 eV. The atoms then move, by 0.7 amu^½ Å in mass-weighted distance, and give 0.53 eV to phonons, so the emission peaks at 1.85 eV. Of that relaxation, 0.29 eV is the correction for the cell's size, mostly for the ions' polarisation beyond it. The motion and its forces are only those within the cell. By the forces that set off that motion, the phonons' mean energy is 89 meV. That makes the band 0.51 eV wide at half its height in the cold, and 0.53 eV at 300 K. The classical barrier to capture and the Huang–Rhys factor are too sensitive to the small forces that were left on the initial structure to be given. Any error in HSE06's gap passes into these energies. Stiff modes rule the phonons' mean energy, so a Huang–Rhys factor made from it would be a lower bound. This isn't the light of a transition within V's own d or f shells, which wasn't calculated. The hole is taken from its band's edge, though by this method it first traps itself in this crystal, by 0.50 eV, which would lower the zero-phonon line by as much. In our tests in GaN, this method's emission peaks were 0.15 to 0.9 eV too low.", "These numbers aren't settled, and are only for information. With the Fermi level at the valence-band top, the formation energy came out at 9.37 eV at a charge of −2.", "O₂ is taken as no richer than at 1000 K and 1 bar, and all else is at 0 K. With the Fermi level less than 2.51 eV above the valence-band top, or less than 0.56 eV below the conduction-band bottom, its energy is below zero, so it would form until it had pushed the Fermi level back.", "By this method, the last electron at a charge of −1 is bound hardly more deeply, if at all, than one that traps itself in the perfect crystal, which gains 0.48 eV with its self-interaction avoided. So it may belong or pass to the host, and that charge may not be stable. The charge +1 is stable by only 0.10 eV, which is within this method's error, so it may not be stable at all. Only the nearest neighbours are listed, so longer bonds may be left out. In such a compound of V, HSE06's gap may be too wide as well as too narrow, and the levels' depths err with it. The edges' error also passes into the formation energies of charged states, and of those with a shallow or localised carrier.", "The remaining notes are on the crystal's structure and ground state.", "The crystal lies 11 meV per atom above another structure of this formula, one from the Materials Project in space group P-1."]}, "run_times": {"this_property": ["Our DFT code, r²SCAN single point (12 atoms, 80 k-points): 7 s on 4 vCPUs (Intel Xeon).", "Our DFT code, HSE06 single point with band energies (12 atoms, 80 k-points, bands at 8 k-points): 76 s on 16 vCPUs (Intel Xeon).", "Our DFT code, r²SCAN single point with band energies (12 atoms, 196 k-points, bands at 4 k-points): 13 s on 4 vCPUs (Intel Xeon).", "Our DFT code, r²SCAN DFPT Γ-point phonons, permittivity and Born charges with their ground state (12 atoms, 120 k-points, further k-points of its own for the field's response): 20 s on 16 vCPUs (AMD EPYC).", "pydefect, finite-size charge corrections, 38 runs: 2 to 4 s each on 4 vCPUs, summing to 94 s.", "Our DFT code, r²SCAN single point, 6 runs (96 atoms, 1 k-point): from 24 s (charged cell) to 3.0 min (spin-polarised, charged cell) on 4 vCPUs (Intel Xeon), summing to 6.5 min.", "Its runs, timed or not, include those on the perfect crystal, and any on an element, but not those behind its hull of competing phases."]}}